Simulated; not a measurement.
{"formula": "Ca2LuReO6", "space_group": "P2_1/c", "property": "relaxed structure and formation energy", "method": {"name": "r²SCAN", "program": "dft", "known_error": "On oxides and halides in our tests, it missed measured formation enthalpies by 0.07 eV per atom and volumes by 1% on average. Its competing phases and elements may have used any of our builds. Put on one zero, their energies agreed within 0.13 meV per atom in nine of ten, but about one magnetic run in fifty ended in another state."}, "notes": ["A learned potential took the relaxation's first steps, and DFT finished it. No distortion of lower symmetry was looked for, except any that an order of spins or orbitals brings, so the crystal may be unstable against one.", "The values with spin–orbit coupling rest on a further run, with no atom moved and the spins started along c. All the others leave it out.", "The hull is built from a list of measured and predicted phases of these elements, in the same method. Most of those were relaxed by a learned potential and then loosely by DFT, which in a few left the potential's cell as it was.", "In our tests the cohesive energies of 22 transition metals missed by 0.4 eV per atom on average, and a compound carries its elements' errors in proportion.", "A label such as O1 counts that element's sites, in the structure's order.", "The formation energy is relative to fcc Ca, hcp Lu (ferromagnetic in r²SCAN, unlike the real metal; the moments lower that metal by about 25 meV per Lu atom), hcp Re and O₂ molecules.", "Our list of phases has no other structure of this formula, so none was compared.", "Its gap is called direct or indirect in the zone of the magnetic cell, which is twice as large as the crystal's primitive cell and folds its bands.", "The magnetic orders were compared without spin–orbit coupling, which is strong on Re, and can change which is lowest.", "r²SCAN can choose the wrong magnetic order, or give one to a crystal that really has none."], "caution": "Some of these results are doubtful; see the notes after them.", "values": {"formation_energy_eV_per_atom": -2.91, "energy_above_hull_meV_per_atom": 24, "cohesive_energy_eV_per_atom": 6.22, "band_gap_eV": 0.29, "gap_is_direct": true, "least_direct_gap_eV": 0.29, "density_g_per_cm3": 7.09, "volume_Å3_per_atom": 12.58, "magnetic_order": "antiferromagnetic", "kind_of_order_is_decided_in_this_method": true, "net_moment_μB_per_formula_unit": 0.0, "formation_energy_with_spin_orbit_eV_per_atom": -2.905, "band_gap_with_spin_orbit_eV": 0.26, "dimensions_of_bonding": 3, "is_polar": false, "nearest_neighbours_Å": {"Re–O": 1.95, "Lu–O": 2.16, "Ca–O": 2.34}, "neighbours": {"Ca": "8 O at 2.34 to 2.86 Å [1 more O at 3.29 Å]", "Lu": "6 O (2 at 2.16, 2 at 2.19 and 2 at 2.21 Å) [LuO₆ octahedron]", "Re": "6 O (2 at 1.95, 2 at 1.96 and 2 at 2.00 Å) [ReO₆ octahedron]", "O1": "1 Re at 1.95 Å, 1 Lu at 2.19 Å and 2 Ca at 2.36 and 2.44 Å", "O2": "1 Re at 2.00 Å, 1 Lu at 2.16 Å and 3 Ca (1 at 2.34, 1 at 2.59 and 1 at 2.83 Å)", "O3": "1 Re at 1.96 Å, 1 Lu at 2.21 Å and 3 Ca (1 at 2.37, 1 at 2.59 and 1 at 2.86 Å)"}, "shortest_distances_of_other_pairs_Å": {"Ca–Lu": 3.22, "Ca–Re": 3.25, "Ca–Ca": 3.85, "Lu–Re": 3.95}, "lowest_mixture_of_other_formulas": [{"formula": "Ca3ReO6", "space_group": "R-3", "share_of_atoms": 0.5, "formation_energy_eV_per_atom": -2.759, "structure_is_from": "OQMD"}, {"formula": "Lu2O3", "space_group": "Ia-3", "share_of_atoms": 0.25, "formation_energy_eV_per_atom": -3.86, "structure_is_from": "the Materials Project"}, {"formula": "CaReO3", "space_group": "Cmcm", "share_of_atoms": 0.25, "formation_energy_eV_per_atom": -2.359, "structure_is_from": "our own calculations"}], "energy_above_that_mixture_meV_per_atom": 24}, "structure": {"cell": {"a": 5.543, "b": 5.741, "c": 9.679, "beta": 125.21}, "sites": [["Ca", "4e", 0.2658, 0.0543, 0.7478], ["Lu", "2a", 0, 0, 0], ["Re", "2d", 0.5, 0, 0.5], ["O", "4e", 0.1613, 0.0373, 0.2655], ["O", "4e", 0.2675, 0.6936, 0.0568], ["O", "4e", 0.3754, 0.2188, 0.0581]], "relaxed_in": "r²SCAN", "before_relaxation": {"source": "a calculated one from the Open Quantum Materials Database", "space_group": "P2_1/c", "cell": {"a": 5.498, "b": 5.723, "c": 9.611, "beta": 124.7}, "sites": [["Ca", "4e", 0.2641, 0.0571, 0.7488], ["Lu", "2a", 0, 0, 0], ["Re", "2d", 0.5, 0, 0.5], ["O", "4e", 0.1554, 0.04, 0.2624], ["O", "4e", 0.2618, 0.6891, 0.0538], ["O", "4e", 0.3765, 0.2113, 0.0588]]}}, "notes_on_the_results": {"notes": ["Through its 8 O, Ca shares faces with 1 Lu and 1 Re, edges with 4 Ca, 2 Lu and 2 Re, and corners with 6 Ca, 1 Lu and 1 Re. Through its 6 O, Lu shares faces with 2 Ca, edges with 4 Ca, and corners with 2 Ca and 6 Re. Through its 6 O, Re shares faces with 2 Ca, edges with 4 Ca, and corners with 2 Ca and 6 Lu.", "Spin–orbit coupling changes the gap by at most a third, and on average narrows the direct gaps by under a third of the least one, so the bands are taken not to be inverted by it. Its band edges weren't searched for again with spin–orbit coupling, so its gap with that may be too wide.", "Without a U, the gap in r²SCAN of a compound with moments on an open d shell can be several times too narrow."]}, "run_times": {"relaxation_and_ground_state": ["The learned potential PET-MAD, first guess at the structure, which DFT may not use (20 atoms): 19 s on 4 vCPUs (Intel Xeon).", "r²SCAN single point, 2 runs (20 atoms): 17 s (60 k-points, light settings) and 37 s (36 k-points, spin-polarised) on 4 vCPUs (Intel Xeon).", "r²SCAN single point, 16 runs (spin-polarised): from 10 s (20 atoms, 72 k-points, light settings) to 71 s (40 atoms, 96 k-points) on 16 vCPUs (Intel Xeon), summing to 7.9 min.", "r²SCAN relaxation, 2 runs (spin-polarised): 51 s (40 atoms, 36 k-points, 6 steps) and 78 s (20 atoms, 150 k-points, 10 steps) on 16 vCPUs (Intel Xeon).", "r²SCAN single point with band energies, 4 runs (40 atoms, spin-polarised): from 53 s (32 k-points, bands at 16 k-points) to 2.5 min (96 k-points, bands at 108 k-points) on 16 vCPUs (Intel Xeon), summing to 6.3 min.", "r²SCAN+SOC single point with band energies (40 atoms, 32 k-points, bands at 16 k-points): 3.1 min on 16 vCPUs (Intel Xeon).", "Together these used 5.3 vCPU-hours."]}}